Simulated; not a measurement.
{"formula": "C10H11NO4", "space_group": "P-1", "property": "band gap", "method": {"name": "HSE06, without phonons or spin–orbit coupling, but for the values that name the coupling", "program": "dft", "known_error": ""}, "notes": ["Coordinates of k are in the reciprocal axes of the conventional cell."], "values": {"band_gap_eV": 3.78, "gap_type": "direct", "valence_top_at": "zone-boundary point k = (0, 0.5, 0)", "conduction_bottom_at": "zone-boundary point k = (0, 0.5, 0)", "least_direct_gap_eV": 3.78, "band_gap_with_spin_orbit_eV": 3.78}, "structure": {"cell": {"a": 6.472, "b": 7.012, "c": 10.397, "alpha": 95.39, "beta": 92.74, "gamma": 97.31}, "sites": [["C", "2i", 0.0515, 0.2744, 0.0367], ["C", "2i", 0.228, 0.2088, 0.7571], ["C", "2i", 0.2254, 0.861, 0.667], ["C", "2i", 0.2357, 0.0564, 0.6479], ["C", "2i", 0.23, 0.7241, 0.5625], ["C", "2i", 0.2504, 0.1146, 0.5235], ["C", "2i", 0.2487, 0.7865, 0.4403], ["C", "2i", 0.2586, 0.98, 0.4185], ["C", "2i", 0.268, 0.2836, 0.9872], ["C", "2i", 0.4277, 0.2256, 0.0814], ["H", "2i", 0.0034, 0.1325, 0.0688], ["H", "2i", 0.0613, 0.6986, 0.0386], ["H", "2i", 0.0514, 0.3835, 0.1187], ["H", "2i", 0.2127, 0.8152, 0.763], ["H", "2i", 0.2208, 0.5727, 0.577], ["H", "2i", 0.2558, 0.266, 0.5094], ["H", "2i", 0.2735, 0.0231, 0.3219], ["H", "2i", 0.318, 0.4261, 0.9568], ["H", "2i", 0.3804, 0.0792, 0.1067], ["H", "2i", 0.4423, 0.3256, 0.1693], ["H", "2i", 0.4204, 0.771, 0.9601], ["O", "2i", 0.1955, 0.3723, 0.7409], ["O", "2i", 0.2612, 0.1446, 0.8714], ["O", "2i", 0.2451, 0.4725, 0.3493], ["O", "2i", 0.3032, 0.7028, 0.2256], ["N", "2i", 0.2657, 0.6438, 0.3306]], "relaxed_in": "r²SCAN+rVV10", "starting_structure": "a measured one from the Crystallography Open Database"}, "ground_state": {"method": "r²SCAN+rVV10", "program": "dft", "energy_above_hull_meV_per_atom": 304, "band_gap_eV": 2.96, "magnetic_order": "none"}, "notes_on_the_results": {"notes": ["The conduction bands are as low at the zone-boundary point k = (0, 0.5, −0.5), to within 0.01 eV.", "Spin–orbit coupling doesn't change the gap in r²SCAN on this structure, and so is taken not to change HSE06's.", "The remaining notes are on the crystal's structure and ground state.", "Its volume ends 7% smaller than in the measured structure from which it began. The calculation leaves out thermal and zero-point expansion."]}, "run_times": {"this_property": ["HSE06 single point with band energies (52 atoms, 24 k-points, bands at 9 k-points): 15 s on 32 vCPUs (AMD EPYC).", "r²SCAN single point, 2 runs (52 atoms): 4 s (24 k-points) and 55 s (90 k-points) on 16 vCPUs.", "r²SCAN single point with band energies, 2 runs (52 atoms, 24 k-points): 9 s (bands at 88 k-points) and 15 s (bands at 68 k-points) on 16 vCPUs.", "r²SCAN+SOC single point with band energies (52 atoms, 24 k-points, with a search for the band edges over many further k-points): 69 s on 16 vCPUs (Intel Xeon).", "Together these used 49 vCPU-minutes.", "Of these, the runs added for a study of the band edges with spin–orbit coupling (methods run: r²SCAN, r²SCAN+SOC) used 41 vCPU-minutes.", "A calculation may also rest on runs that weren't added for it."]}}